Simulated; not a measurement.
{"formula": "Tl3Dy2SbTe6", "space_group": "C2/m", "property": "refractive index and optical absorption", "method": {"name": "r²SCAN+rVV10 by independent particles, moved to HSE06's gap, without excitons, local fields, phonons or spin–orbit coupling", "program": "our DFT code", "known_error": "In our test on PbTe, whose gap spin–orbit coupling nearly closes, this method falsely made it a solar cell of 28% efficiency."}, "notes": ["Coordinates of k are in the reciprocal axes of the conventional cell.", "The remaining notes are on the crystal's structure and ground state.", "Dy is calculated as trivalent, with its 4f electrons held in the core, so their moment and levels are left out. Its PAW file is pslibrary's, regenerated with an added f projector that was set by agreement with VASP.", "Without spin–orbit coupling, a narrow gap in r²SCAN+rVV10 of a compound of Sb, Te, Hg or Tl can be too wide as well as too narrow.", "With spin–orbit coupling a gap in r²SCAN+rVV10 is usually too narrow, so it needn't be nearer the real one than the gap without.", "The ground state's values with spin–orbit coupling are our DFT code's without it, plus the changes that VASP finds in r²SCAN, since our DFT code can't add it with our PAW files that hold 4f electrons in the core."], "caution": "Some of these results are doubtful; see the notes after them.", "structure": {"cell": {"a": 7.655, "b": 13.268, "c": 8.399, "beta": 107.69}, "sites": [["Tl", "2a", 0, 0, 0], ["Tl", "4g", 0, 0.3309, 0], ["Dy", "4h", 0, 0.1664, 0.5], ["Sb", "2d", 0, 0.5, 0.5], ["Te", "4i", 0.2402, 0, 0.717], ["Te", "8j", 0.2373, 0.3339, 0.7142]], "relaxed_in": "r²SCAN+rVV10", "starting_structure": "a calculated one from the Alexandria database"}, "values": {"refractive_index_at_long_wavelengths": 3.56, "electronic_permittivity": 12.7, "refractive_index_at_589_nm": 4.7, "refractive_index_at_589_nm_by_polarisation": {"at 25° from a": 4.27, "at 43° from c": 4.82, "along b": 5.12}, "birefringence_at_long_wavelengths": 0.054, "birefringence_at_589_nm": 0.852, "abbe_number": null, "onset_of_direct_absorption_at_1_per_μm_eV": 1.55, "onset_above_band_gap_eV": 0.88, "onset_of_direct_absorption_at_10_per_μm_eV": 1.91, "direct_absorption_at_589_nm_per_μm": 23, "efficiency_of_an_ideal_solar_cell_0.5_μm_thick_by_direct_absorption_percent": 9.9}, "ground_state": {"method": "r²SCAN+rVV10", "program": "our DFT code", "energy_above_hull_meV_per_atom": 6, "magnetic_order_without_4f_moments": "none"}, "notes_on_the_results": {"notes": ["Spin–orbit coupling takes much of r²SCAN+rVV10's gap, so this spectrum, which lacks it, may be far from the real one.", "Every transition is moved up by 0.21 eV, which makes the least direct gap 1.26 eV, as in HSE06. The band gap in HSE06 is 0.67 eV, and without phonons nothing is absorbed between the two.", "The transition across r²SCAN+rVV10's least direct gap, at the zone-boundary point k = (0, 0, 0.5), is forbidden or nearly so: its Kane energy 2|p|²/m is under 0.01 eV. The first transition at that point whose mean Kane energy is 1 eV or more lies 1.35 eV higher.", "Some polarisation reaches 1 per μm at 1.49 eV, and at 1.65 eV all of them do, a spread of 0.16 eV. The first polarisation lies at 48° from c and the last at 33° from c, 81° apart.", "Up to 8 eV, the mean ε₂, smoothed by 0.1 eV, has a peak of 18 at 2.7 eV.", "Light of 589 nm lies above the direct gap, so the index there is the real part of a complex one, which we haven't tested and which can change fast with the wavelength. The mean index doesn't rise from 656 nm to 486, where it is 4.85 and 4.56, so it has no Abbe number.", "Sunlight (AM1.5G) offers 61.1 mA/cm² above the band gap of 0.67 eV, of which a film 500 nm thick on a mirror, with no reflection at its front, absorbs 28.4 by direct transitions. With only the radiative loss of a perfect absorber with that gap, a film's efficiency would be 9.9%. With so indirect a gap a real film also absorbs with a phonon's help, as silicon does, and could be far more efficient.", "With Tl, spin–orbit coupling could lower the edge by anything from almost nothing to about 1.2 eV, and no value from this spectrum is corrected for that. If p, d or f levels of Tl, Sb and Te form a band edge, spin–orbit coupling mixes them, which can brighten a weak or forbidden transition, though not one that parity forbids, and can shrink the spread between polarisations. The 4f electrons of Dy are held in the core, so every transition from or to them is missing, and the real crystal can absorb light below these onsets.", "Spin–orbit coupling, which is left out, may take much of so narrow a gap or invert it, which would make this spectrum's edge false.", "The onsets share the error of HSE06's gap. We have no test on a narrow gap among heavy atoms with 4f electrons in the core, and in our tests on 56 compounds of Tl, Pb or Bi, HSE06 without spin–orbit coupling missed the measured gap by 0.5 eV on average, and was usually too wide.", "The remaining notes are on the crystal's structure and ground state.", "The ground state's band edges weren't searched for again with spin–orbit coupling, so its gap with that may be too wide."]}, "run_times": {"this_property": ["Our DFT code, HSE06 single point with band energies (12 atoms, 36 k-points, bands at 3 k-points): 4.4 min on 16 vCPUs (Intel Xeon).", "Our DFT code, r²SCAN+rVV10 single point with independent-particle optics (12 atoms, 100 k-points, 166 bands, k·p interpolation between the k-points): 71 s on 16 vCPUs (Intel Xeon).", "Our DFT code, r²SCAN+rVV10 single point with independent-particle optics (12 atoms, 100 k-points, 1 k-point for the optics, 31 empty bands): 29 s on 16 vCPUs (Intel Xeon).", "Together these used 97 vCPU-minutes."]}}